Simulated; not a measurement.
{"formula": "Y3Mg3AgAl2", "space_group": "P-62m", "property": "orbital make-up of the electronic states", "method": {"name": "r²SCAN, with Löwdin's projections of the states", "program": "our DFT code", "known_error": "In our tests on 61 crystals, our DFT code and VASP agreed within 0.05 eV on a centre and 1 point on a share nine times in ten, but another choice of orbitals often changes a share by 10 to 60% of itself, and typically moves a centre by 0.1 eV, or by 0.3 for an early metal's d and 0.7 for a metal's p."}, "notes": ["Our DFT code projects the states on free atoms' orbitals, made orthogonal by Löwdin's method, and our own script averages over energy, so counts and shares are approximate.", "A shell's centre is the mean energy of the middle 80% of its filled states, over all its element's atoms, and its marks are the means around their 10% and 90% points. Its count includes its share of the bonds, so a formally empty shell has one too.", "Energies are from the Fermi level, and states are counted down to −12 eV, or −17 for Y 4d and Al 3p. A shell may have gaps between its marks, so its centre is a mean and needn't be a level. Weight in a distant band can pull a mark far out, and the centre too.", "Densities of states are of both spins, and are converged to about 5%, except beside narrow peaks and in dips. Those at the Fermi level are averaged over about 0.1 eV, so beside a steep edge they take in its tail.", "The rest of the states lies in shells that aren't named, such as most elements' outer s, or in no orbital, as between the atoms. Most metals' empty p shells aren't projected on, so their neighbours' counts and shares take in part of that weight.", "The d shell of Y is wide enough to take in part of the neighbours' states, so its weight in the filled states and at the Fermi level can be too high."], "values": {"filled_shells": {"Y 4d": {"electrons_per_atom": 2.2, "centre_eV": -1.37, "lower_mark_eV": -4.4, "upper_mark_eV": -0.2}, "Ag 4d": {"electrons_per_atom": 9.8, "centre_eV": -5.22, "lower_mark_eV": -5.5, "upper_mark_eV": -5.0}, "Al 3p": {"electrons_per_atom": 2.9, "centre_eV": -1.47, "lower_mark_eV": -3.6, "upper_mark_eV": -0.4}}, "states_at_the_fermi_level_per_eV_per_atom": 0.42, "mean_states_per_eV_per_atom_in_ranges_from_the_fermi_level": {"−1.5 to 0 eV": 0.71, "−0.3 to 0 eV": 0.61, "0 to 0.3 eV": 0.42, "0 to 1.5 eV": 0.51}, "shares_at_the_fermi_level_percent": {"Y 4d": 56, "Al 3p": 20, "Ag 4d": 1, "the rest": 24}, "states_at_the_fermi_level_per_eV_per_atom_of_its_element": {"Y 4d": 0.71, "Ag 4d": 0.022, "Al 3p": 0.38}}, "structure": {"cell": {"a": 7.446, "c": 4.418}, "sites": [["Y", "3f", 0.4194, 0, 0], ["Mg", "3g", 0.7576, 0, 0.5], ["Ag", "1a", 0, 0, 0], ["Al", "2d", "1/3", "2/3", 0.5]], "relaxed_in": "r²SCAN", "starting_structure": "a calculated one from the Open Quantum Materials Database"}, "ground_state": {"method": "r²SCAN", "program": "our DFT code", "energy_above_hull_meV_per_atom": 0, "magnetic_order": "none"}, "notes_on_the_results": {"notes": ["Within 1.5 eV of the Fermi level the density of states, per eV and atom and averaged over about 0.1 eV, is highest (1.27) at −0.50 eV. It stays above half of that from −0.83 to −0.18 eV. Within 1.5 eV of the Fermi level it is lowest (0.30) at +0.45 eV."]}, "run_times": {"this_property": ["Our DFT code, r²SCAN single point with density of states (9 atoms, 288 k-points, 1,500-point k-mesh for the density of states): 19 s on 16 vCPUs (AMD EPYC)."]}}